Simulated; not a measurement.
{"series": "XPS lines: the dangling bonds of one stack, in a stack of nitrided SiO₂ on Si(001)", "what_changes": "its site. The atom with the hole differs too, as each member says", "about": "These values are gathered from the members' own records, and the series may have further members that aren't given here. A pair of members is compared in the methods that have both. The methods disagree on it if two put it in opposite orders, each by more than any stated margin, and it's otherwise too close to tell if one is within that margin. Signs are counted likewise. A percentage is null where the mean size is within the margin. Agreement between methods doesn't show that they're right.", "quantities": [{"quantity": "the change that the defect makes in an atom's N 1s binding energy, in eV, with the defect in charge −1", "methods_and_checks": ["XPS binding energies by ΔSCF in VASP 6.6.1, with plane waves to 420 eV and PAW potentials, in the screened hybrid HSE06, the meta-GGA r²SCAN and the GGA PBEsol, each self-consistent. A binding energy is the total energy with one core electron taken from one atom, less the ground state's, with the atoms held. The valence electrons relax about the hole. The hole is spherical and has no spin, and the other core electrons are frozen, so there are no multiplets, spin–orbit splittings, satellites or widths. The structures were relaxed beforehand in our DFT code's HSE06. The runs have the one k-point (¼, ¼, ¼). The electron leaves the cell, and the hole's periodic images are removed by this study's own solution of Komsa and Pasquarello's model, with the layers' calculated optical permittivities. That leaves a lone hole at its nearest interface, with the thick layer on each side going on for ever, and with any layer of under 8.5 Å between them as it is. No layer has free carriers. The defect has the lowest form that a search found near its site, from starts that were built by rule or proposed by learned potentials. It's named as it was built, and its bonds show what it became. Only a few of the added and near atoms have a hole. Most near ones were picked for a bond to an added atom or for the largest change of their potential in our DFT code, so they aren't typical. Each charge has the spin that a search for lower electronic states found in our DFT code, and keeps it with the hole. Of the charges that stayed at the defect, those given are up to three that HSE06 has lowest as the Fermi level crosses the gap of Si, with the one at its top, and the neutral one of a bare O vacancy. None under −4 was tried, and those over +4 only for some impurities and added protons. The defect's own images are removed by that model too, with static permittivities, and its cell is lined up with the clean stack at the far atoms. Each binding energy is calculated as a difference from the same line in a gas, and put on an absolute scale by the measured N 1s at 405.56 eV in NH₃ (as given in Huang, J. Chem. Theory Comput., 20, 7990, 2024). A shift uses no measured value. The valence edge of Si is its bulk's, at the layer's middle in the clean stack, in each functional's own bands, and a crystal's includes spin–orbit coupling. Its distance from this cell's last filled level is our DFT code's, with r²SCAN's for PBEsol. A measurement from the Fermi level is higher by that level's height over the edge. Against measurements, this study's HSE06 values (r²SCAN's at metals) were off on average by 0.32 eV (28.4%) in 55 shifts of atoms at interfaces or defects (with the right sign in 50 of the 51 of 0.3 eV or more), 0.33 eV (12.1%) in 16 shifts between layers (with the right sign in 16 of the 16 of 0.3 eV or more) and 0.42 eV (42% of a typical shift of 1 eV) in 38 lines counted from another element's or from a metal's Fermi level. Our marks are 25% with nine right signs in ten for each of the first two groups, and 0.5 eV for the third. By those, the first misses. Without GeO₂'s values, whose miss led us to change Ge's PAW file, the first group was 0.29 eV (26.6%) off, and the first misses. 49 more measured values have no calculated one. A measured peak's assignment to a bonding is itself often inferred, and some were measured on another shell, as Ga's and Ge's 3d. As a test of the frozen core, HSE06's shifts between gas molecules were set against all-electron ΔSCF in PySCF: N 1s was, on average over 5 shifts, 0.07 eV (2%) off. Each value is one atom's, in one small model, and atoms of one bonding differ by a few tenths of an eV in a glass. The core is frozen but for the hole."], "members": [{"member": "a dangling bond on N, backed by two Si (built at H146), 1.8 Å into the amorphous SiO₂ from interface 2: N145, 0.0 Å from the defect's centre, with bonds to two Si", "HSE06": -3.43, "r²SCAN": -3.39, "PBEsol": -3.19}, {"member": "a dangling bond on Si, backed by three Si (a centre of the Pb family) (built at H132), 1.0 Å into the Si from interface 1: N140, 3.2 Å from the defect's centre, with bonds to three Si", "HSE06": -0.76, "r²SCAN": -0.74, "PBEsol": -0.67}, {"member": "a dangling bond on Si, backed by three Si (built at H133), 1.0 Å into the Si from interface 1: N138, 3.4 Å from the defect's centre, with bonds to three Si", "HSE06": -0.57, "r²SCAN": -0.55, "PBEsol": -0.48}], "agreement": {"margin": 0.1, "all methods": {"on_each_member's_sign": {"agree": 3, "disagree": 0}, "on_each_pair's_order": {"agree": 3, "disagree": 0}}, "r²SCAN against HSE06": {"on_each_member's_sign": {"agree": 3, "disagree": 0}, "on_each_pair's_order": {"agree": 3, "disagree": 0}, "mean_difference": 0.0267, "mean_absolute_difference_as_percent_of_the_mean_size": 1.7, "mean_absolute_difference_in_changes_between_members_as_percent_of_their_mean_size": 0.7}, "PBEsol against HSE06": {"on_each_member's_sign": {"agree": 3, "disagree": 0}, "on_each_pair's_order": {"agree": 3, "disagree": 0}, "mean_difference": 0.14, "mean_absolute_difference_as_percent_of_the_mean_size": 8.8, "mean_absolute_difference_in_changes_between_members_as_percent_of_their_mean_size": 5.2}}}, {"quantity": "the change that the defect makes in an atom's Si 2p binding energy, in eV, with the defect in charge −1", "methods_and_checks": ["XPS binding energies by ΔSCF in VASP 6.6.1, with plane waves to 420 eV and PAW potentials, in the screened hybrid HSE06, the meta-GGA r²SCAN and the GGA PBEsol, each self-consistent. A binding energy is the total energy with one core electron taken from one atom, less the ground state's, with the atoms held. The valence electrons relax about the hole. The hole is spherical and has no spin, and the other core electrons are frozen, so there are no multiplets, spin–orbit splittings, satellites or widths. The structures were relaxed beforehand in our DFT code's HSE06. The runs have the one k-point (¼, ¼, ¼). The electron leaves the cell, and the hole's periodic images are removed by this study's own solution of Komsa and Pasquarello's model, with the layers' calculated optical permittivities. That leaves a lone hole at its nearest interface, with the thick layer on each side going on for ever, and with any layer of under 8.5 Å between them as it is. No layer has free carriers. The defect has the lowest form that a search found near its site, from starts that were built by rule or proposed by learned potentials. It's named as it was built, and its bonds show what it became. Only a few of the added and near atoms have a hole. Most near ones were picked for a bond to an added atom or for the largest change of their potential in our DFT code, so they aren't typical. Each charge has the spin that a search for lower electronic states found in our DFT code, and keeps it with the hole. Of the charges that stayed at the defect, those given are up to three that HSE06 has lowest as the Fermi level crosses the gap of Si, with the one at its top, and the neutral one of a bare O vacancy. None under −4 was tried, and those over +4 only for some impurities and added protons. The defect's own images are removed by that model too, with static permittivities, and its cell is lined up with the clean stack at the far atoms. Each binding energy is calculated as a difference from the same line in a gas, and put on an absolute scale by the measured Si 2p at 107.3 eV in SiH₄ (as given in Ozaki, arXiv:1607.05544, 2016). A shift uses no measured value. The valence edge of Si is its bulk's, at the layer's middle in the clean stack, in each functional's own bands, and a crystal's includes spin–orbit coupling. Its distance from this cell's last filled level is our DFT code's, with r²SCAN's for PBEsol. A measurement from the Fermi level is higher by that level's height over the edge. Against measurements, this study's HSE06 values (r²SCAN's at metals) were off on average by 0.32 eV (28.4%) in 55 shifts of atoms at interfaces or defects (with the right sign in 50 of the 51 of 0.3 eV or more), 0.33 eV (12.1%) in 16 shifts between layers (with the right sign in 16 of the 16 of 0.3 eV or more) and 0.42 eV (42% of a typical shift of 1 eV) in 38 lines counted from another element's or from a metal's Fermi level. Our marks are 25% with nine right signs in ten for each of the first two groups, and 0.5 eV for the third. By those, the first misses. Without GeO₂'s values, whose miss led us to change Ge's PAW file, the first group was 0.29 eV (26.6%) off, and the first misses. 49 more measured values have no calculated one. A measured peak's assignment to a bonding is itself often inferred, and some were measured on another shell, as Ga's and Ge's 3d. Of the shifts in the first two groups, Si's 36 were 0.20 eV (10.8%) off. As a test of the frozen core, HSE06's shifts between gas molecules were set against all-electron ΔSCF in PySCF: Si 2p was, on average over 5 shifts, 0.26 eV (12%) too large. Each value is one atom's, in one small model, and atoms of one bonding differ by a few tenths of an eV in a glass. The core is frozen but for the hole."], "members": [{"member": "a dangling bond on N, backed by two Si (built at H146), 1.8 Å into the amorphous SiO₂ from interface 2: Si167, 1.6 Å from the defect's centre, with bonds to three O and one N", "HSE06": -1.72, "r²SCAN": -1.69, "PBEsol": -1.59}, {"member": "a dangling bond on Si, backed by three Si (a centre of the Pb family) (built at H132), 1.0 Å into the Si from interface 1: Si130, 0.0 Å from the defect's centre, with bonds to three Si", "HSE06": -1.58, "r²SCAN": -1.55, "PBEsol": -1.31}, {"member": "a dangling bond on Si, backed by three Si (a model of the Pb1 centre) (built at H136), 0.3 Å into the Si from interface 2: Si5, 0.0 Å from the defect's centre, with bonds to three Si", "HSE06": -1.69, "r²SCAN": -1.66, "PBEsol": -1.44}, {"member": "a dangling bond on Si, backed by three Si (built at H133), 1.0 Å into the Si from interface 1: Si124, 0.0 Å from the defect's centre, with bonds to three Si", "HSE06": -1.52, "r²SCAN": -1.51, "PBEsol": -1.29}], "agreement": {"margin": 0.1, "all methods": {"on_each_member's_sign": {"agree": 4, "disagree": 0}, "on_each_pair's_order": {"agree": 4, "disagree": 0, "too_close_to_tell": 2}}, "r²SCAN against HSE06": {"on_each_member's_sign": {"agree": 4, "disagree": 0}, "on_each_pair's_order": {"agree": 4, "disagree": 0, "too_close_to_tell": 2}, "mean_difference": 0.025, "mean_absolute_difference_as_percent_of_the_mean_size": 1.5, "mean_absolute_difference_in_changes_between_members_as_percent_of_their_mean_size": 8.5}, "PBEsol against HSE06": {"on_each_member's_sign": {"agree": 4, "disagree": 0}, "on_each_pair's_order": {"agree": 4, "disagree": 0, "too_close_to_tell": 2}, "mean_difference": 0.22, "mean_absolute_difference_as_percent_of_the_mean_size": 13.5, "mean_absolute_difference_in_changes_between_members_as_percent_of_their_mean_size": 62.0}}}, {"quantity": "the change that the defect makes in an atom's O 1s binding energy, in eV, with the defect in charge 0", "methods_and_checks": ["XPS binding energies by ΔSCF in VASP 6.6.1, with plane waves to 420 eV and PAW potentials, in the screened hybrid HSE06, the meta-GGA r²SCAN and the GGA PBEsol, each self-consistent. A binding energy is the total energy with one core electron taken from one atom, less the ground state's, with the atoms held. The valence electrons relax about the hole. The hole is spherical and has no spin, and the other core electrons are frozen, so there are no multiplets, spin–orbit splittings, satellites or widths. The structures were relaxed beforehand in our DFT code's HSE06. The runs have the one k-point (¼, ¼, ¼). The electron leaves the cell, and the hole's periodic images are removed by this study's own solution of Komsa and Pasquarello's model, with the layers' calculated optical permittivities. That leaves a lone hole at its nearest interface, with the thick layer on each side going on for ever, and with any layer of under 8.5 Å between them as it is. No layer has free carriers. The defect has the lowest form that a search found near its site, from starts that were built by rule or proposed by learned potentials. It's named as it was built, and its bonds show what it became. Only a few of the added and near atoms have a hole. Most near ones were picked for a bond to an added atom or for the largest change of their potential in our DFT code, so they aren't typical. Each charge has the spin that a search for lower electronic states found in our DFT code, and keeps it with the hole. Of the charges that stayed at the defect, those given are up to three that HSE06 has lowest as the Fermi level crosses the gap of Si, with the one at its top, and the neutral one of a bare O vacancy. None under −4 was tried, and those over +4 only for some impurities and added protons. The defect's own images are removed by that model too, with static permittivities, and its cell is lined up with the clean stack at the far atoms. Each binding energy is calculated as a difference from the same line in a gas, and put on an absolute scale by the measured O 1s at 539.9 eV in H₂O (as given in Huang, J. Chem. Theory Comput., 20, 7990, 2024). A shift uses no measured value. The valence edge of Si is its bulk's, at the layer's middle in the clean stack, in each functional's own bands, and a crystal's includes spin–orbit coupling. Its distance from this cell's last filled level is our DFT code's, with r²SCAN's for PBEsol. A measurement from the Fermi level is higher by that level's height over the edge. Against measurements, this study's HSE06 values (r²SCAN's at metals) were off on average by 0.32 eV (28.4%) in 55 shifts of atoms at interfaces or defects (with the right sign in 50 of the 51 of 0.3 eV or more), 0.33 eV (12.1%) in 16 shifts between layers (with the right sign in 16 of the 16 of 0.3 eV or more) and 0.42 eV (42% of a typical shift of 1 eV) in 38 lines counted from another element's or from a metal's Fermi level. Our marks are 25% with nine right signs in ten for each of the first two groups, and 0.5 eV for the third. By those, the first misses. Without GeO₂'s values, whose miss led us to change Ge's PAW file, the first group was 0.29 eV (26.6%) off, and the first misses. 49 more measured values have no calculated one. A measured peak's assignment to a bonding is itself often inferred, and some were measured on another shell, as Ga's and Ge's 3d. Of the shifts in the first two groups, O's 12 were 0.50 eV (32.1%) off. As a test of the frozen core, HSE06's shifts between gas molecules were set against all-electron ΔSCF in PySCF: O 1s was, on average over 15 shifts, 0.02 eV (1%) off. Each value is one atom's, in one small model, and atoms of one bonding differ by a few tenths of an eV in a glass. The core is frozen but for the hole."], "members": [{"member": "a dangling bond on Si, backed by three O (built at H148), 5.9 Å into the amorphous SiO₂ from interface 1: O206, 1.6 Å from the defect's centre, with bonds to two Si", "HSE06": -0.13}, {"member": "a dangling bond on Si, backed by three Si (a model of the Pb1 centre) (built at H136), 0.6 Å into the Si from interface 2: O251, 3.2 Å from the defect's centre, with bonds to two Si", "HSE06": -0.03, "r²SCAN": -0.04, "PBEsol": -0.05}]}, {"quantity": "the change that the defect makes in an atom's N 1s binding energy, in eV, with the defect in charge 0", "methods_and_checks": ["XPS binding energies by ΔSCF in VASP 6.6.1, with plane waves to 420 eV and PAW potentials, in the screened hybrid HSE06, the meta-GGA r²SCAN and the GGA PBEsol, each self-consistent. A binding energy is the total energy with one core electron taken from one atom, less the ground state's, with the atoms held. The valence electrons relax about the hole. The hole is spherical and has no spin, and the other core electrons are frozen, so there are no multiplets, spin–orbit splittings, satellites or widths. The structures were relaxed beforehand in our DFT code's HSE06. The runs have the one k-point (¼, ¼, ¼). The electron leaves the cell, and the hole's periodic images are removed by this study's own solution of Komsa and Pasquarello's model, with the layers' calculated optical permittivities. That leaves a lone hole at its nearest interface, with the thick layer on each side going on for ever, and with any layer of under 8.5 Å between them as it is. No layer has free carriers. The defect has the lowest form that a search found near its site, from starts that were built by rule or proposed by learned potentials. It's named as it was built, and its bonds show what it became. Only a few of the added and near atoms have a hole. Most near ones were picked for a bond to an added atom or for the largest change of their potential in our DFT code, so they aren't typical. Each charge has the spin that a search for lower electronic states found in our DFT code, and keeps it with the hole. Of the charges that stayed at the defect, those given are up to three that HSE06 has lowest as the Fermi level crosses the gap of Si, with the one at its top, and the neutral one of a bare O vacancy. None under −4 was tried, and those over +4 only for some impurities and added protons. The defect's own images are removed by that model too, with static permittivities, and its cell is lined up with the clean stack at the far atoms. Each binding energy is calculated as a difference from the same line in a gas, and put on an absolute scale by the measured N 1s at 405.56 eV in NH₃ (as given in Huang, J. Chem. Theory Comput., 20, 7990, 2024). A shift uses no measured value. The valence edge of Si is its bulk's, at the layer's middle in the clean stack, in each functional's own bands, and a crystal's includes spin–orbit coupling. Its distance from this cell's last filled level is our DFT code's, with r²SCAN's for PBEsol. A measurement from the Fermi level is higher by that level's height over the edge. Against measurements, this study's HSE06 values (r²SCAN's at metals) were off on average by 0.32 eV (28.4%) in 55 shifts of atoms at interfaces or defects (with the right sign in 50 of the 51 of 0.3 eV or more), 0.33 eV (12.1%) in 16 shifts between layers (with the right sign in 16 of the 16 of 0.3 eV or more) and 0.42 eV (42% of a typical shift of 1 eV) in 38 lines counted from another element's or from a metal's Fermi level. Our marks are 25% with nine right signs in ten for each of the first two groups, and 0.5 eV for the third. By those, the first misses. Without GeO₂'s values, whose miss led us to change Ge's PAW file, the first group was 0.29 eV (26.6%) off, and the first misses. 49 more measured values have no calculated one. A measured peak's assignment to a bonding is itself often inferred, and some were measured on another shell, as Ga's and Ge's 3d. As a test of the frozen core, HSE06's shifts between gas molecules were set against all-electron ΔSCF in PySCF: N 1s was, on average over 5 shifts, 0.07 eV (2%) off. Each value is one atom's, in one small model, and atoms of one bonding differ by a few tenths of an eV in a glass. The core is frozen but for the hole."], "members": [{"member": "a dangling bond on Si, backed by three Si (a centre of the Pb family) (built at H132), 1.0 Å into the Si from interface 1: N140, 3.4 Å from the defect's centre, with bonds to three Si", "HSE06": 0.0, "r²SCAN": 0.0, "PBEsol": -0.01}, {"member": "a dangling bond on Si, backed by three Si (built at H133), 1.4 Å into the Si from interface 1: N138, 3.5 Å from the defect's centre, with bonds to three Si", "HSE06": -0.02, "r²SCAN": -0.03, "PBEsol": -0.03}], "agreement": {"margin": 0.1, "all methods": {"on_each_member's_sign": {"agree": 0, "disagree": 0, "too_close_to_tell": 2}, "on_each_pair's_order": {"agree": 0, "disagree": 0, "too_close_to_tell": 1}}, "r²SCAN against HSE06": {"on_each_member's_sign": {"agree": 0, "disagree": 0, "too_close_to_tell": 2}, "on_each_pair's_order": {"agree": 0, "disagree": 0, "too_close_to_tell": 1}, "mean_difference": -0.005, "mean_absolute_difference_as_percent_of_the_mean_size": null, "mean_absolute_difference_in_changes_between_members_as_percent_of_their_mean_size": null}, "PBEsol against HSE06": {"on_each_member's_sign": {"agree": 0, "disagree": 0, "too_close_to_tell": 2}, "on_each_pair's_order": {"agree": 0, "disagree": 0, "too_close_to_tell": 1}, "mean_difference": -0.01, "mean_absolute_difference_as_percent_of_the_mean_size": null, "mean_absolute_difference_in_changes_between_members_as_percent_of_their_mean_size": null}}}]}